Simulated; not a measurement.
{"formula": "Zr2SnC", "space_group": "P6_3/mmc", "property": "formation and cohesive energy", "units": {"formation energy": "eV per atom", "cohesive energy": "eV per atom"}, "notes": ["These energies are for 0 K, without zero-point motion, and without spin–orbit coupling unless their method names it.", "The starting structure is a calculated one from the Materials Project, with 8 atoms in the primitive cell.", "A method without structure_from relaxed the crystal itself. Its time sums all of its runs on this crystal, with any search of magnetic orders. A method with structure_from starts from that ground state, whose runs its time leaves out, and so does one with relaxed_again_from, which then relaxes the crystal by its own method. Runs on elements and free atoms, which many crystals share, are mostly left out too. Machines differ, so like runs' times can differ severalfold. K-points are counted before symmetry."], "notes_on_several_methods": [{"methods": ["r²SCAN", "r²SCAN+D3", "r²SCAN+D4", "r²SCAN, corrected for spin–orbit coupling"], "note": "r²SCAN puts grey tin, the reference for Sn, too far below white tin, so a metal's formation energy can be about 0.1 eV too high for each Sn atom."}], "calculated": {"the local density approximation": [{"method": "LDA", "program": "our DFT code", "notes": ["Its PAW files were made for PBE, and in tests two programs' LDA formation energies typically differed by 0.01 eV per atom, and by 0.02 in oxides."], "values": {"formation energy": -0.888}, "vCPU_hours": 0.12, "longest_run": "Our DFT code, LDA relaxation (8 atoms, 900 k-points, 4 steps): 28 s on 4 vCPUs (Intel Xeon)"}], "GGAs": [{"method": "BLYP", "program": "our DFT code", "values": {"formation energy": -0.698}, "vCPU_hours": 0.13, "longest_run": "Our DFT code, BLYP relaxation (8 atoms, 784 k-points, 4 steps): 30 s on 4 vCPUs (Intel Xeon)"}, {"method": "PBE", "program": "our DFT code", "values": {"formation energy": -0.809}, "vCPU_hours": 0.16, "longest_run": "Our DFT code, PBE relaxation (8 atoms, 900 k-points, 4 steps): 18 s on 16 vCPUs (Intel Xeon)"}, {"method": "PBEsol", "program": "our DFT code", "values": {"formation energy": -0.882}, "vCPU_hours": 0.12, "longest_run": "Our DFT code, PBEsol relaxation (8 atoms, 900 k-points, 4 steps): 22 s on 4 vCPUs (Intel Xeon)"}, {"method": "revPBE", "program": "our DFT code", "values": {"formation energy": -0.778}, "vCPU_hours": 0.17, "longest_run": "Our DFT code, revPBE single point with band energies (8 atoms, 432 k-points, bands at 144 k-points): 23 s on 4 vCPUs (Intel Xeon)"}, {"method": "RPBE", "program": "our DFT code", "values": {"formation energy": -0.767}, "vCPU_hours": 0.14, "longest_run": "Our DFT code, RPBE single point with band energies (8 atoms, 432 k-points, bands at 144 k-points): 30 s on 4 vCPUs (Intel Xeon)"}], "GGAs with dispersion forces": [{"method": "BEEF-vdW", "program": "VASP 6.6.1", "values": {"formation energy": -0.775}}, {"method": "optB86b-vdW", "program": "VASP 6.6.1", "values": {"formation energy": -0.877}}, {"method": "optB88-vdW", "program": "VASP 6.6.1", "values": {"formation energy": -0.849}}, {"method": "PBE+D3", "program": "our DFT code", "values": {"formation energy": -0.868}, "vCPU_hours": 0.11, "longest_run": "Our DFT code, PBE+D3 relaxation (8 atoms, 900 k-points, 4 steps): 21 s on 4 vCPUs (Intel Xeon)"}, {"method": "rev-vdW-DF2", "program": "VASP 6.6.1", "values": {"formation energy": -0.87}}, {"method": "revPBE+D3", "program": "our DFT code", "values": {"formation energy": -0.892}, "vCPU_hours": 0.13, "longest_run": "Our DFT code, revPBE+D3 relaxation (8 atoms, 900 k-points, 4 steps): 28 s on 4 vCPUs (Intel Xeon)"}, {"method": "rVV10", "program": "VASP 6.6.1", "values": {"formation energy": -0.739}}, {"method": "vdW-DF-cx", "program": "VASP 6.6.1", "values": {"formation energy": -0.9}}, {"method": "vdW-DF2", "program": "VASP 6.6.1", "values": {"formation energy": -0.638}}, {"method": "vdW-DF3-opt2", "program": "VASP 6.6.1", "values": {"formation energy": -0.872}}], "meta-GGAs": [{"method": "LAK", "program": "VASP 6.6.1", "values": {"formation energy": -0.75}}, {"method": "MS2", "program": "VASP 6.6.1", "values": {"formation energy": -0.885}}, {"method": "r²SCAN", "program": "our DFT code", "values": {"formation energy": -0.88, "cohesive energy": 6.44}, "vCPU_hours": 0.15, "longest_run": "Our DFT code, r²SCAN relaxation (8 atoms, 900 k-points, 4 steps): 41 s on 4 vCPUs (Intel Xeon Platinum 8259CL)", "notes_on_the_results": {"notes": ["Its formation energy is from ω-Zr (space group P6/mmm, lower in r²SCAN than its usual form), grey Sn (space group Fd-3m) and graphite (space group P6_3/mmc)."]}}, {"method": "r²SCAN", "program": "VASP 6.6.1", "values": {"formation energy": -0.879, "cohesive energy": 6.43}, "notes_on_the_results": {"notes": ["Its formation energy is from ω-Zr (space group P6/mmm, lower in r²SCAN than its usual form), grey Sn (space group Fd-3m) and graphite (space group P6_3/mmc)."]}}, {"method": "r²SCAN+D3", "program": "our DFT code", "values": {"formation energy": -0.909}, "vCPU_hours": 0.18, "longest_run": "Our DFT code, r²SCAN+D3 relaxation (8 atoms, 900 k-points, 3 steps): 19 s on 16 vCPUs (Intel Xeon)"}, {"method": "r²SCAN+D4", "program": "our DFT code", "values": {"formation energy": -0.9}, "vCPU_hours": 0.18, "longest_run": "Our DFT code, r²SCAN+D4 relaxation (8 atoms, 900 k-points, 4 steps): 18 s on 16 vCPUs (Intel Xeon)"}, {"method": "r²SCAN+rVV10", "program": "our DFT code", "values": {"formation energy": -0.915, "cohesive energy": 6.7}, "vCPU_hours": 0.2, "longest_run": "Our DFT code, r²SCAN+rVV10 single point (8 atoms, 363 k-points, spin-polarised, light settings): 21 s on 4 vCPUs (Intel Xeon)", "notes_on_the_results": {"notes": ["Its formation energy is from ω-Zr (space group P6/mmm, lower in r²SCAN+rVV10 than its usual form), grey Sn (space group Fd-3m) and graphite (space group P6_3/mmc)."]}}, {"method": "SCAN", "program": "VASP 6.6.1", "values": {"formation energy": -0.912}}, {"method": "r²SCAN+rVV10, corrected for spin–orbit coupling", "program": "our DFT code", "structure_from": "r²SCAN+rVV10", "spin_orbit_shift_from": {"formation energy": "r²SCAN+rVV10+SOC in our DFT code"}, "values": {"formation energy": -0.916}, "vCPU_hours": 0.058, "longest_run": "Our DFT code, r²SCAN+rVV10+SOC single point with density of states (8 atoms, 162 k-points, 1,296-point k-mesh for the density of states): 13 s on 16 vCPUs (Intel Xeon)", "notes_on_the_results": {"notes": ["Its formation energy is from ω-Zr (space group P6/mmm, lower in r²SCAN+rVV10 than its usual form), grey Sn (space group Fd-3m) and graphite (space group P6_3/mmc)."]}}, {"method": "r²SCAN, corrected for spin–orbit coupling", "program": "our DFT code", "structure_from": "r²SCAN", "spin_orbit_shift_from": {"formation energy": "r²SCAN+SOC in our DFT code"}, "values": {"formation energy": -0.88}, "vCPU_hours": 0.021, "longest_run": "Our DFT code, r²SCAN+SOC single point with density of states (8 atoms, 162 k-points, 1,296-point k-mesh for the density of states): 19 s on 4 vCPUs (AMD EPYC 9R05)", "notes_on_the_results": {"notes": ["Its formation energy is from ω-Zr (space group P6/mmm, lower in r²SCAN than its usual form), grey Sn (space group Fd-3m) and graphite (space group P6_3/mmc)."]}}], "hybrid functionals": [{"method": "B3LYP", "program": "our DFT code", "values": {"formation energy": -0.79}, "vCPU_hours": 1.0, "longest_run": "Our DFT code, B3LYP relaxation (8 atoms, 128 k-points, 7 steps): 3.2 min on 16 vCPUs (Intel Xeon)"}, {"method": "HSE06", "program": "our DFT code", "values": {"formation energy": -0.911}, "vCPU_hours": 0.63, "longest_run": "Our DFT code, HSE06 relaxation (8 atoms, 128 k-points, 4 steps): 93 s on 16 vCPUs (Intel Xeon)"}, {"method": "HSE06+D3", "program": "our DFT code", "values": {"formation energy": -1.0}, "vCPU_hours": 0.83, "longest_run": "Our DFT code, HSE06+D3 relaxation (8 atoms, 128 k-points, 6 steps): 2.4 min on 16 vCPUs (Intel Xeon)"}, {"method": "HSEsol", "program": "our DFT code", "values": {"formation energy": -0.953}, "vCPU_hours": 1.1, "longest_run": "Our DFT code, HSEsol relaxation (8 atoms, 128 k-points, 6 steps): 3.5 min on 16 vCPUs (Intel Xeon)"}, {"method": "PBE0", "program": "our DFT code", "values": {"formation energy": -0.907}, "vCPU_hours": 1.2, "longest_run": "Our DFT code, PBE0 relaxation (8 atoms, 128 k-points, 5 steps): 4.0 min on 16 vCPUs (Intel Xeon)"}, {"method": "r²SCAN0", "program": "our DFT code", "values": {"formation energy": -0.932}, "vCPU_hours": 0.79, "longest_run": "Our DFT code, r²SCAN0 relaxation (8 atoms, 128 k-points, 5 steps): 2.4 min on 16 vCPUs (Intel Xeon)"}, {"method": "r²SCANh", "program": "our DFT code", "values": {"formation energy": -0.903}, "vCPU_hours": 0.57, "longest_run": "Our DFT code, r²SCANh relaxation (8 atoms, 128 k-points, 4 steps): 92 s on 16 vCPUs (Intel Xeon)"}, {"method": "HSE06, corrected for spin–orbit coupling", "program": "our DFT code", "structure_from": "HSE06", "spin_orbit_shift_from": {"formation energy": "r²SCAN+SOC in our DFT code"}, "values": {"formation energy": -0.911}, "vCPU_hours": 0.058, "longest_run": "Our DFT code, r²SCAN+SOC single point with density of states (8 atoms, 162 k-points, 1,296-point k-mesh for the density of states): 13 s on 16 vCPUs (Intel Xeon)"}]}, "without_a_value": [{"methods": ["AM05 in VASP", "OFR2 in VASP"], "why": "It gave no result. The electrons did not reach self-consistency."}, {"methods": ["revTPSS in VASP"], "why": "Our set-up doesn't run it."}]}